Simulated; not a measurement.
{"formula": "LaCo5Zn7", "space_group": "Imm2", "property": "relaxed structure and formation energy", "method": {"name": "r²SCAN", "program": "dft", "known_error": "On magnetic metals in our tests, it missed measured formation enthalpies by 0.08 eV per atom and volumes by 2% on average. Its competing phases and elements may have used any of our builds. Put on one zero, their energies agreed within 0.13 meV per atom in nine of ten, but about one magnetic run in fifty ended in another state."}, "notes": ["A learned potential took the relaxation's first steps, and DFT finished it. No distortion of lower symmetry was looked for, except any that an order of spins or orbitals brings, so the crystal may be unstable against one.", "The hull is built from a list of measured and predicted phases of these elements, in the same method. Most of those were relaxed by a learned potential and then loosely by DFT, which in a few left the potential's cell as it was.", "In our tests the cohesive energies of 22 transition metals missed by 0.4 eV per atom on average, and a compound carries its elements' errors in proportion.", "The states at the Fermi level are averaged over about 0.1 eV.", "A label such as Co1 counts that element's sites, in the structure's order.", "The formation energy is relative to double hcp La, ferromagnetic fcc Co (lower in r²SCAN than its usual form) and hcp Zn.", "Our list of phases has no other structure of this formula, so none was compared.", "r²SCAN puts the magnetic metals Cr, Fe and Co too low in energy beside many of their compounds, so one that has been made can seem unstable, most of all where that element is among its competing phases. In our tests, the formation energies of CoSb, Co₂P, Zr₂Co, HfCo₂, FeGe, FeSi and Cr₃Si lay about 0.1 to 0.2 eV per atom above measured ones, but those of Pt's alloys with Cr or Fe (CrPt₃, FePt, FePt₃ and Fe₃Pt) lay about as far below.", "r²SCAN can give a metal moments that are too large, or that the real one lacks, and can choose the wrong order."], "caution": "Some of these results are doubtful; see the notes after them.", "structure": {"cell": {"a": 4.87, "b": 8.678, "c": 8.778}, "sites": [["La", "2a", 0, 0, 0], ["Co", "2b", 0, 0.5, 0.2672], ["Co", "8e", 0.2493, 0.2448, 0.7642], ["Zn", "2a", 0, 0, 0.3488], ["Zn", "2a", 0, 0, 0.6599], ["Zn", "2b", 0, 0.5, 0.7427], ["Zn", "4d", 0, 0.2728, 0.512], ["Zn", "4d", 0, 0.35, 0.0143]], "relaxed_in": "r²SCAN", "before_relaxation": {"source": "a calculated one from the Alexandria database", "space_group": "Imm2", "cell": {"a": 4.947, "b": 8.693, "c": 8.727}, "sites": [["La", "2a", 0, 0, 0], ["Co", "2b", 0, 0.5, 0.2759], ["Co", "8e", 0.2469, 0.2449, 0.7654], ["Zn", "2a", 0, 0, 0.3496], ["Zn", "2a", 0, 0, 0.6616], ["Zn", "2b", 0, 0.5, 0.7437], ["Zn", "4d", 0, 0.2773, 0.5122], ["Zn", "4d", 0, 0.3496, 0.0197]]}}, "values": {"formation_energy_eV_per_atom": -0.125, "energy_above_hull_meV_per_atom": 71, "cohesive_energy_eV_per_atom": 3.04, "band_gap_eV": 0.0, "states_at_fermi_level_per_eV_per_atom": 0.49, "unenhanced_sommerfeld_coefficient_mJ_per_K2_per_mol_of_atoms": 1.16, "density_g_per_cm3": 7.98, "volume_Å3_per_atom": 14.27, "magnetic_order": "ferromagnetic", "kind_of_order_is_decided_in_this_method": false, "net_moment_μB_per_formula_unit": 7.2, "dimensions_of_bonding": 3, "is_polar": true, "nearest_neighbours_Å": {"Co–Co": 2.43, "Co–Zn": 2.5, "Zn–Zn": 2.6, "La–Zn": 2.98}, "neighbours": {"La": "10 Zn at 2.98 to 3.24 Å and 10 Co (2 at 3.18, 4 at 3.20 and 4 at 3.43 Å)", "Co1": "4 Co at 2.45 Å, 6 Zn (2 at 2.57, 2 at 2.61 and 2 at 2.92 Å) and 2 La at 3.18 Å [distorted icosahedron]", "Co2": "3 Co (1 at 2.43, 1 at 2.44 and 1 at 2.45 Å), 7 Zn at 2.50 to 2.67 Å and 2 La at 3.20 and 3.43 Å [icosahedron]", "Zn1": "9 Zn (5 at 2.61 to 2.77 and 4 at 3.12 Å), 4 Co at 2.64 Å and 1 La at 3.06 Å", "Zn2": "6 Co at 2.61 Å, 7 Zn (2 at 2.70, 1 at 2.73 and 4 at 3.04 Å) and 1 La at 2.98 Å", "Zn3": "4 Co at 2.53 Å, 6 Zn (2 at 2.61, 2 at 2.72 and 2 at 2.83 Å) and 2 La at 3.24 Å [distorted icosahedron]", "Zn4": "5 Co (2 at 2.50, 2 at 2.54 and 1 at 2.92 Å), 5 Zn at 2.66 to 2.83 Å and 2 La at 3.14 Å", "Zn5": "5 Co (1 at 2.57, 2 at 2.64 and 2 at 2.67 Å), 8 Zn (4 at 2.60 to 2.72 and 4 at 3.04 to 3.12 Å) and 1 La at 3.04 Å"}, "lowest_mixture_of_other_formulas": [{"formula": "La3Zn22", "space_group": "I4_1/amd", "share_of_atoms": 0.577, "formation_energy_eV_per_atom": -0.314, "structure_is_from": "the Materials Project"}, {"formula": "Co", "share_of_atoms": 0.385}, {"formula": "LaZn4", "space_group": "Cmcm", "share_of_atoms": 0.038, "formation_energy_eV_per_atom": -0.372, "structure_is_from": "the Materials Project"}], "energy_above_that_mixture_meV_per_atom": 71}, "notes_on_the_results": {"notes": ["The magnetic order is undecided, since the lowest states are too close to rank with confidence."]}, "run_times": {"relaxation_and_ground_state": ["The learned potential PET-OMat, first guess at the structure, which DFT may not use (13 atoms): 8 s on 4 vCPUs (AMD EPYC).", "r²SCAN single point, 5 runs (13 atoms): from 17 s (160 k-points, light settings) to 44 s (192 k-points, spin-polarised, light settings) on 4 vCPUs (AMD EPYC), summing to 2.7 min.", "r²SCAN single point, 13 runs (spin-polarised): from 14 s (13 atoms, 160 k-points, light settings) to 72 s (26 atoms, 300 k-points) on 16 vCPUs (AMD EPYC), summing to 6.0 min.", "r²SCAN relaxation, 3 runs (spin-polarised, 5 steps): from 36 s (13 atoms, 256 k-points) to 58 s (26 atoms, 108 k-points) on 16 vCPUs (AMD EPYC), summing to 2.5 min.", "r²SCAN single point with band energies (13 atoms, 600 k-points, bands at 228 k-points, spin-polarised): 72 s on 16 vCPUs (AMD EPYC).", "Together these used 2.8 vCPU-hours."]}}